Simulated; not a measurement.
{"formula": "Sr2AuAs", "space_group": "Amm2", "property": "electric field gradients and quadrupole couplings", "method": {"name": "r²SCAN+rVV10", "program": "dft", "known_error": "These runs use's own PAW data, which differ from the ground state's."}, "notes": ["The gradients are for atoms at rest. Vzz is the tensor's principal value of largest size. A coupling is the size of eQVzz/h, for the isotope's tabulated quadrupole moment Q (Stone, IAEA, INDC(NDS)-0833, 2021). A site's number counts its element's sites in the structure's order.", "Spin–orbit coupling is left out, which can move the gradients at and beside Au. In our tests it moved some heavy elements' by next to nothing, and Bi's in Bi₂Se₃ by over half."], "caution": "Some of these results are doubtful; see the notes after them.", "structure": {"cell": {"a": 4.585, "b": 4.275, "c": 11.576}, "sites": [["Sr", "2a", 0, 0, 0], ["Sr", "2b", 0.5, 0, 0.272], ["Au", "2a", 0, 0, 0.7198], ["As", "2b", 0.5, 0, 0.5533]], "relaxed_in": "r²SCAN+rVV10", "starting_structure": "a calculated one from the Alexandria database"}, "values": {"sites": {"Sr1": {"Vzz_1e21_V_per_m2": 4.45, "asymmetry": 0.06, "isotope": "87Sr", "quadrupole_coupling_size_MHz": 32.8, "highest_NQR_line_MHz": 5.47}, "Sr2": {"Vzz_1e21_V_per_m2": 3.34, "asymmetry": 0.42, "isotope": "87Sr", "quadrupole_coupling_size_MHz": 24.7, "highest_NQR_line_MHz": 4.05}, "Au": {"Vzz_1e21_V_per_m2": 39.4, "asymmetry": 0.23, "Vzz_axis": "along b", "isotope": "197Au", "quadrupole_coupling_size_MHz": 522, "highest_NQR_line_MHz": 263}, "As": {"Vzz_1e21_V_per_m2": -10.6, "asymmetry": 0.11, "isotope": "75As", "quadrupole_coupling_size_MHz": 79.4, "highest_NQR_line_MHz": 39.8}}}, "ground_state": {"method": "r²SCAN+rVV10", "program": "dft", "energy_above_hull_meV_per_atom": 71, "magnetic_order": "none"}, "notes_on_the_results": {"notes": ["By Löwdin's projections in the DFT code, Au's d orbitals hold 9.68 electrons, and dxy + dx²−y² − (dxz + dyz)/2 − dz² is 0.00, with z along the axis of Vzz. These counts move charge from anions to cations, so they compare only between sites with like neighbours, and to about 0.03 electron. A positive imbalance makes Vzz more positive, but uneven p orbitals, which aren't counted, often outweigh it.", "The gradient at Au is less sure than the known error says. Those of linear gold(I) were 11 to 38% too small, and those of square-planar gold(III) up to 1.9 mm/s off, most of all where the measured one is near zero.", "At Sr1, Sr2 and As, a coarser mesh of k-points may change the gradient by up to a quarter, or by 0.04 × 10²¹ V/m² where it is small.", "The remaining notes are on the crystal's structure and ground state.", "Another structure of this formula, one from the Materials Project in space group Fm-3m, lies 33 meV per atom below the crystal.", "The ground state's bands, in r²SCAN+rVV10, touch or overlap only slightly, and that functional can close a real gap."]}, "run_times": {"this_property": ["r²SCAN+rVV10 single point with electric field gradients (4 atoms, 9,000 k-points): 3.0 min on 4 vCPUs (Intel Xeon).", "r²SCAN+rVV10 single point with electric field gradients on a coarser k-mesh as a check (4 atoms, 3,600 k-points): 39 s on 4 vCPUs (Intel Xeon).", "r²SCAN+rVV10 single point (4 atoms, 1,920 k-points): 28 s on 16 vCPUs (Intel Xeon).", "Together these used 22 vCPU-minutes."]}}